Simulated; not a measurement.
{"formula": "C13H13Br3O3", "space_group": "P-1", "property": "Bader charges", "method": {"name": "r²SCAN+rVV10, with Bader's analysis of the density", "program": "our DFT code", "known_error": "In our tests on over 100 crystals, our DFT code's and VASP's mean charges of an element differed by 0.01 e in the median, and by about 0.3 e at most, in perchlorates, where our DFT code's match a calculation with all the electrons."}, "notes": ["Sites are numbered by element in the order of the structure's list, and are given only where an element's atoms differ by 0.05 e or more.", "A Bader charge is not an oxidation state: in a salt it's usually smaller, and in an alloy it also counts how the atoms share the space.", "Our own script averages the atoms' charges, and gives any maximum of the density on a bond between two like atoms of a non-metal or metalloid to those atoms.", "The remaining notes are on the crystal's structure and ground state.", "In a crystal of molecules, the gap in r²SCAN+rVV10 was typically 35 to 45% narrower than by G₀W₀ in our tests."], "values": {"mean_charges_e": {"C": 0.23, "H": 0.06, "O": -1.14, "Br": -0.1}, "charges_of_unlike_sites_e": {"C1": -0.06, "C2": -0.06, "C3": 1.1, "C4": -0.07, "C5": 0.05, "C6": -0.02, "C7": 0.02, "C8": 0.44, "C9": -0.02, "C10": -0.01, "C11": 0.02, "C12": 0.44, "C13": 1.12, "H1": 0.05, "H2": 0.08, "H3": 0.03, "H4": 0.11, "H5": 0.07, "H6": 0.05, "H7": 0.02, "H8": 0.07, "H9": 0.03, "H10": 0.09, "H11": 0.05, "H12": 0.07, "H13": 0.05, "O1": -1.19, "O2": -1.12, "O3": -1.12, "Br1": -0.07, "Br2": -0.07, "Br3": -0.15}, "mean_basin_volumes_Å3": {"C": 7.9, "H": 6.5, "O": 15.0, "Br": 36.0}}, "structure": {"cell": {"a": 6.622, "b": 9.395, "c": 12.315, "alpha": 98.76, "beta": 104.48, "gamma": 105.93}, "sites": [["C", "2i", 0.0197, 0.1978, 0.2184], ["C", "2i", 0.0297, 0.5958, 0.3203], ["C", "2i", 0.064, 0.3038, 0.336], ["C", "2i", 0.0465, 0.5966, 0.2142], ["C", "2i", 0.1083, 0.2999, 0.1442], ["C", "2i", 0.1723, 0.2253, 0.0461], ["C", "2i", 0.2459, 0.5954, 0.3964], ["C", "2i", 0.2286, 0.1647, 0.6122], ["C", "2i", 0.2682, 0.4372, 0.3535], ["C", "2i", 0.2743, 0.5952, 0.2179], ["C", "2i", 0.2942, 0.4377, 0.2313], ["C", "2i", 0.3546, 0.0599, 0.5846], ["C", "2i", 0.4082, 0.6938, 0.3433], ["H", "2i", 0.0289, 0.6607, 0.8931], ["H", "2i", 0.0803, 0.4093, 0.8628], ["H", "2i", 0.0322, 0.1322, -0.0143], ["H", "2i", 0.1148, 0.4114, 0.6523], ["H", "2i", 0.0737, 0.1457, 0.5461], ["H", "2i", 0.2017, 0.1649, 0.6963], ["H", "2i", 0.2293, 0.3091, -0.0012], ["H", "2i", 0.2784, 0.6319, 0.4891], ["H", "2i", 0.3061, 0.1811, 0.0783], ["H", "2i", 0.32, 0.9584, 0.6186], ["H", "2i", 0.3306, 0.0281, 0.4921], ["H", "2i", 0.4088, 0.4206, 0.4123], ["H", "2i", 0.4568, 0.4344, 0.2294], ["O", "2i", 0.0467, 0.7153, 0.6002], ["O", "2i", 0.3775, 0.3105, 0.6148], ["O", "2i", 0.4201, 0.8466, 0.3559], ["Br", "2i", 0.1966, 0.0642, 0.2616], ["Br", "2i", 0.288, 0.9243, 0.8518], ["Br", "2i", 0.3782, 0.6649, 0.0948]], "relaxed_in": "r²SCAN+rVV10", "starting_structure": "a measured one from the Crystallography Open Database"}, "ground_state": {"method": "r²SCAN+rVV10", "program": "our DFT code", "energy_above_hull_meV_per_atom": 275, "magnetic_order": "none"}, "notes_on_the_results": {"notes": ["The basins leave out 2% of the cell, where the density is under 0.001 electrons per bohr³."]}, "run_times": {"this_property": ["Our DFT code, r²SCAN+rVV10 single point with Bader charges (64 atoms, 72 k-points): 46 s on 16 vCPUs (AMD EPYC)."]}}